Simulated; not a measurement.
{"formula": "Ca2Rh4PdSb3", "space_group": "P-4m2", "property": "plasma frequency and Fermi velocity", "method": {"name": "r²SCAN", "program": "The DFT code and BoltzTraP2 26.3.1", "known_error": "In our tests on 28 metals, its plasma frequencies missed the measured ones by 13% in the median and were mostly too high, most of all in the magnets Fe and FeSn, at 1.7 and 2.6 times the measured."}, "notes": ["BoltzTraP2 interpolated the bands from 105 irreducible k-points. The sums over the Fermi surface are at 300 K, without spin–orbit coupling. The plasma frequency is Drude's, unscreened. All electrons are taken to have one mean free path λ, which isn't calculated. Correlations that make electrons heavier are left out."], "structure": {"cell": {"a": 4.263, "c": 11.142}, "sites": [["Ca", "2g", 0, 0.5, 0.2632], ["Rh", "1a", 0, 0, 0], ["Rh", "1b", 0.5, 0.5, 0], ["Rh", "2g", 0, 0.5, 0.6394], ["Pd", "1c", 0.5, 0.5, 0.5], ["Sb", "1d", 0, 0, 0.5], ["Sb", "2g", 0, 0.5, 0.8658]], "relaxed_in": "r²SCAN", "starting_structure": "a calculated one from the Alexandria database"}, "values": {"plasma_frequency_eV": 3.06, "rms_fermi_velocity_1e5_m_per_s": 3.32, "resistivity_times_mean_free_path_1e-16_ohm_m2": 19.1, "lowest_plasma_frequency_eV": 2.63, "highest_plasma_frequency_eV": 3.26, "resistivity_times_mean_free_path_along_best_axis_1e-16_ohm_m2": 16.9, "resistivity_times_mean_free_path_along_worst_axis_1e-16_ohm_m2": 25.8}, "ground_state": {"method": "r²SCAN", "program": "dft", "energy_above_hull_meV_per_atom": 54, "magnetic_order": "none"}, "notes_on_the_results": {"notes": ["The plasma frequency is 3.26 eV in the ab plane and 2.63 along c, with a root mean square of 3.06. On their own k-mesh, these sums have 0.66 states per eV and atom at the Fermi level.", "The resistivity times λ is 16.9 × 10⁻¹⁶ Ω m² in the ab plane and 25.8 along c, with a harmonic mean of 19.1."]}, "run_times": {"this_property": ["r²SCAN single point with band energies (10 atoms, 256 k-points, bands at 50 k-points): 27 s on 4 vCPUs (AMD EPYC).", "r²SCAN single point with band energies, 2 runs (10 atoms, 256 k-points): 17 s (bands at 105 k-points) and 30 s (bands at 320 k-points) on 16 vCPUs (AMD EPYC).", "BoltzTraP2, band interpolation and Boltzmann transport, 2 runs (10 atoms): 3 s (8 bands, 50 irreducible k-points) and 3 s (10 bands, 105 irreducible k-points) on 4 vCPUs (Intel Xeon).", "Together these used 15 vCPU-minutes."]}}